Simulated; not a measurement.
{"material": "amorphous SiO₂/largely crystalline HfO₂ with an oxide layer of 75% C and 25% Dy", "family": "dipole layers between amorphous silica and largely crystalline hafnia", "design": {"dopant": "Dy", "codopant": "C", "share": 75}, "added_cations_1e14_per_cm2": {"C": 5.44, "Dy": 1.81}, "method": "Learned potentials made this structure. NEP89 quenched the two films, and PET-MAD relaxed them, and then, with every mass set to 25 u, melted the middle of the stack at 5000 K, held it at 3200 K for 4.5 ps, cooled it to 1400 K in 9 ps and then to 100 K, and relaxed it. r²SCAN in our DFT code at 500 eV (PAW, Γ point, dipole correction) then relaxed it for up to 12 steps, towards 0.12 eV/Å. Atoms tagged 0 stayed where the potentials put them, and those tagged 2 moved as one body. The undoped stacks' and crystalline oxides' values were calculated beforehand in our DFT code, with the same PAW files. A threshold shift is the vacuum step of a blank, which is the same stack with a layer of HfO₂, less this stack's. The learned potential is poor for open 4f shells, so it melted Y in place of Dy, and only the DFT relaxation tells the two apart. There Dy is trivalent, with its 4f electrons held in the core, so their levels are left out of the gap. In trials with C alone, no chain of bonds joined the silica to the hafnia in 12 of 16 cells. The shift of such a cell is that of two separate faces with the oxide between them, and not of a bonded gate stack. About half of the carbon was free CO₂.", "check_against_measurements": "This method missed its check: for six elements, differences between mean shifts were 0.32 V off, where 0.25 was allowed and predicting no change gives 0.44. That supports a large change's direction, and not its size. The other quantities are unchecked. No measured shift was compared for C. Measured with Dy alone, in other stacks: about −0.25 V from a 1 nm cap, of which an unknown share reached the interface (Van Elshocht et al., Journal of Vacuum Science and Technology B 27, 209, 2009).", "limits": "There is no silicon channel, gate metal or fixed charge, and the layer was put at the interface by hand. The potentials have no explicit long-range electrostatics. PET-MAD's energies favour large dipoles more than r²SCAN's do, so it probably exaggerates differences between layers. The slab's free faces can set its gap. The melt's height is fixed by an assumed volume for each oxide, which the added thickness mostly repeats.", "note": "This is one small glass. Its step scatters from glass to glass by 0.6 to 1.2 V, depending on the layer, so only the mean of many is a prediction. A state's shares are as our DFT code divides it among the atoms, and another division would give other shares.", "caution": "Some of these results are doubtful; see the notes after them.", "zero_of_the_shifts": "The blank only adds HfO₂ to HfO₂, which should shift nothing, yet its vacuum step lies 0.26 ± 0.05 V from that of the stack with no layer, for an unknown cause. So the zero of these shifts is unsure by about that much, and those from the blank were mostly more negative than the measured ones.", "r2SCAN": {"vacuum_step_hafnia_less_silica_eV": -3.742, "slab_gap_eV": 2.303, "highest_filled_state_shares": {"O": 0.95, "Si": 0.04, "Hf": 0.0, "C": 0.0, "Dy": 0.01}, "lowest_empty_state_shares": {"O": 0.39, "Si": 0.0, "Hf": 0.6, "C": 0.0, "Dy": 0.0}, "threshold_shift_V": 2.125, "largest_force_left_eV_per_angstrom": 0.267, "dopants": {"C": {"effective_coordination_number": 2.15, "oxygen_bond_angstrom": 1.181, "share_of_its_oxygens_on_Si": 0.0, "share_of_its_oxygens_on_Hf": 0.23}, "Dy": {"effective_coordination_number": 4.55, "oxygen_bond_angstrom": 2.214, "share_of_its_oxygens_on_Si": 0.36, "share_of_its_oxygens_on_Hf": 0.45}}, "Si_O_Si_bridges": 46, "oxygens_on_one_Si": 4, "O_O_bonds": 0}, "structure_from_the_learned_potentials": {"cell_angstrom": [10.5, 10.5, 30.0], "elements": "O O O O Si O Si O O O O O Si O O Si Si Si O Si Si O O O Si O Si O O Si O O O Si O O O O O Si Si O O Si O O O O O Si Si O O O O O O Si Si O Si O O O Si Si O O Si O O Si O O Hf Hf O O O O O O O O O Hf Hf O Hf O Hf Hf Hf Hf O O Hf O Hf O O O O O O O O Hf Hf O Hf Hf Hf O O O Hf O O O O O O Hf O Hf O O O O O O Hf Hf O O O Hf O O O O Hf Hf O O O C C O O O Dy O Dy C O O C O O O O O C O C", "tags": "10110000110111101011100100001110110111110001000101110100000011100101001011211212112221121211122221221211121222221122222121121111121221211112221211111111111111111111111", "positions_angstrom": [[4.602, 7.669, 10.248], [8.443, 6.073, 7.729], [5.936, 5.101, 11.773], [5.227, 9.844, 11.764], [9.724, 2.888, 8.21], [2.887, 0.908, 7.915], [4.263, 3.494, 6.882], [10.034, 6.24, 5.719], [1.021, 9.311, 9.875], [2.426, 3.092, 17.814], [4.219, 4.968, 6.216], [10.233, 6.656, 10.062], [3.413, 1.828, 9.158], [5.557, 5.467, 9.227], [1.164, 5.525, 12.081], [7.697, 0.242, 5.74], [1.589, 2.023, 11.607], [8.454, 5.959, 6.096], [7.088, 1.147, 11.142], [2.657, 4.846, 11.911], [5.212, 5.849, 13.008], [3.634, 6.554, 8.077], [2.22, 6.694, 5.913], [1.602, 0.383, 11.998], [1.938, 1.7, 6.828], [7.77, 4.581, 5.505], [6.352, 8.117, 6.0], [4.83, 7.526, 5.855], [6.761, 3.318, 9.76], [5.844, 0.286, 10.604], [0.2, 2.555, 12.101], [3.028, 2.708, 6.126], [8.914, 8.863, 8.965], [9.195, 5.727, 9.161], [8.655, 2.882, 7.023], [9.07, 2.04, 9.472], [5.127, 7.476, 12.821], [3.659, 5.38, 13.074], [2.092, 2.013, 10.06], [7.895, 2.441, 10.563], [7.491, 9.409, 8.383], [9.236, 10.458, 5.296], [0.541, 7.594, 7.814], [1.474, 9.344, 11.448], [6.641, 9.567, 5.267], [3.904, 3.24, 8.475], [10.012, 4.357, 8.845], [6.487, 9.787, 9.544], [6.643, 8.289, 7.582], [4.209, 6.27, 9.535], [6.576, 4.837, 10.298], [2.891, 8.669, 11.845], [7.672, 0.173, 7.374], [0.438, 8.255, 12.106], [0.144, 10.117, 7.581], [0.609, 8.67, 5.412], [5.844, 3.1, 6.712], [0.024, 8.908, 8.662], [0.727, 7.261, 6.213], [7.322, 1.73, 5.188], [0.005, 6.724, 11.701], [2.634, 3.232, 12.144], [3.202, 5.399, 10.474], [1.306, 0.767, 5.656], [0.179, 10.134, 5.951], [4.47, 8.42, 11.672], [0.671, 2.4, 7.629], [9.311, 6.195, 12.578], [3.73, 6.478, 6.48], [7.495, 7.1, 5.454], [4.631, 1.146, 9.962], [7.357, 3.101, 6.094], [2.69, 1.242, 15.054], [5.596, 9.967, 18.642], [7.429, 7.105, 24.384], [0.47, 3.531, 20.616], [7.33, 7.987, 16.517], [8.577, 1.855, 24.812], [10.083, 5.671, 16.955], [8.903, 3.606, 22.999], [7.503, 5.058, 20.429], [10.183, 9.065, 21.197], [3.326, 5.351, 24.81], [0.929, 3.602, 22.806], [0.89, 8.854, 24.765], [1.781, 0.178, 20.792], [8.964, 5.551, 18.812], [8.578, 8.853, 24.812], [7.184, 8.741, 18.338], [6.177, 3.607, 22.799], [6.308, 6.819, 20.658], [3.657, 3.699, 20.476], [1.092, 6.869, 20.684], [7.429, 3.605, 24.386], [3.332, 8.858, 24.808], [6.136, 8.856, 24.753], [4.768, 8.857, 23.279], [8.223, 3.359, 11.804], [10.02, 8.856, 23.29], [3.332, 1.856, 24.808], [5.353, 7.343, 18.998], [3.648, 3.605, 22.991], [8.786, 5.465, 15.147], [4.904, 5.274, 21.193], [0.087, 7.064, 19.018], [3.653, 7.106, 22.999], [2.612, 8.694, 17.737], [4.768, 1.857, 23.279], [7.432, 0.104, 24.385], [0.888, 1.857, 24.767], [10.02, 1.856, 23.291], [2.182, 3.604, 24.389], [5.758, 0.157, 20.607], [8.879, 9.81, 18.351], [8.901, 7.108, 22.994], [6.132, 5.356, 24.756], [2.182, 7.105, 24.39], [6.179, 7.104, 22.797], [0.931, 7.108, 22.805], [7.417, 1.533, 20.354], [3.652, 0.108, 22.992], [7.584, 1.956, 17.298], [1.11, 10.198, 15.747], [2.186, 0.105, 24.39], [4.574, 7.111, 16.173], [9.11, 0.022, 20.27], [9.189, 0.953, 15.961], [10.126, 1.717, 21.177], [4.925, 2.063, 21.247], [0.884, 5.36, 24.757], [5.97, 5.526, 14.392], [8.574, 5.358, 24.809], [4.766, 5.355, 23.281], [3.886, 8.773, 19.178], [6.136, 1.858, 24.752], [2.11, 5.06, 20.313], [10.18, 5.39, 21.19], [7.052, 6.151, 15.931], [5.029, 8.73, 21.181], [8.905, 0.105, 22.999], [0.93, 0.104, 22.81], [6.18, 0.104, 22.799], [6.585, 3.328, 20.613], [10.016, 5.358, 23.285], [7.448, 5.194, 17.557], [2.163, 2.304, 20.598], [5.149, 3.541, 19.249], [6.629, 2.575, 13.931], [8.39, 1.459, 16.631], [2.26, 8.509, 20.498], [3.632, 0.129, 20.048], [0.076, 4.208, 15.329], [9.66, 4.135, 13.097], [0.623, 0.107, 19.243], [0.518, 8.933, 17.857], [3.536, 7.28, 15.675], [9.826, 3.762, 19.084], [7.918, 7.239, 19.45], [9.854, 5.087, 15.84], [7.962, 5.631, 10.179], [2.515, 7.446, 15.168], [5.59, 2.294, 13.526], [7.657, 2.839, 14.418], [7.409, 9.456, 20.498], [1.902, 0.476, 15.392], [3.072, 4.523, 16.111], [2.736, 3.808, 16.948]]}, "structure_after_r2SCAN": {"cell_angstrom": [10.5, 10.5, 30.0], "elements": "O O O O Si O Si O O O O O Si O O Si Si Si O Si Si O O O Si O Si O O Si O O O Si O O O O O Si Si O O Si O O O O O Si Si O O O O O O Si Si O Si O O O Si Si O O Si O O Si O O Hf Hf O O O O O O O O O Hf Hf O Hf O Hf Hf Hf Hf O O Hf O Hf O O O O O O O O Hf Hf O Hf Hf Hf O O O Hf O O O O O O Hf O Hf O O O O O O Hf Hf O O O Hf O O O O Hf Hf O O O C C O O O Dy O Dy C O O C O O O O O C O C", "tags": "10110000110111101011100100001110110111110001000101110100000011100101001011211212112221121211122221221211121222221122222121121111121221211112221211111111111111111111111", "positions_angstrom": [[4.655, 7.621, 10.262], [8.443, 6.073, 7.729], [5.924, 5.092, 11.778], [5.242, 9.821, 11.768], [9.724, 2.888, 8.21], [2.887, 0.908, 7.915], [4.263, 3.494, 6.882], [10.034, 6.24, 5.719], [1.023, 9.28, 9.879], [2.316, 3.356, 18.149], [4.219, 4.968, 6.216], [10.22, 6.643, 10.072], [3.417, 1.826, 9.151], [5.555, 5.425, 9.217], [1.141, 5.459, 12.061], [7.697, 0.242, 5.74], [1.632, 1.979, 11.611], [8.454, 5.959, 6.096], [7.099, 1.119, 11.16], [2.649, 4.81, 11.879], [5.163, 5.83, 12.987], [3.634, 6.554, 8.077], [2.22, 6.694, 5.913], [1.643, 0.338, 11.971], [1.938, 1.7, 6.828], [7.77, 4.581, 5.505], [6.352, 8.117, 6.0], [4.83, 7.526, 5.855], [6.777, 3.298, 9.831], [5.845, 0.279, 10.606], [0.265, 2.498, 12.183], [3.028, 2.708, 6.126], [8.914, 8.865, 8.982], [9.189, 5.72, 9.152], [8.655, 2.882, 7.023], [9.087, 2.056, 9.501], [5.118, 7.458, 12.847], [3.612, 5.372, 13.067], [2.091, 2.001, 10.057], [7.918, 2.418, 10.609], [7.491, 9.409, 8.383], [9.236, 10.458, 5.296], [0.541, 7.594, 7.814], [1.496, 9.302, 11.435], [6.641, 9.567, 5.267], [3.904, 3.24, 8.475], [10.012, 4.357, 8.845], [6.482, 9.786, 9.543], [6.643, 8.289, 7.582], [4.218, 6.248, 9.519], [6.572, 4.826, 10.3], [2.911, 8.619, 11.818], [7.672, 0.173, 7.374], [0.468, 8.214, 12.12], [0.144, 10.117, 7.581], [0.609, 8.67, 5.412], [5.844, 3.1, 6.712], [0.024, 8.908, 8.662], [0.727, 7.261, 6.213], [7.322, 1.73, 5.188], [-0.001, 6.693, 11.699], [2.68, 3.201, 12.126], [3.197, 5.391, 10.463], [1.306, 0.767, 5.656], [0.179, 10.134, 5.951], [4.494, 8.396, 11.664], [0.671, 2.4, 7.629], [9.323, 6.168, 12.607], [3.73, 6.478, 6.48], [7.495, 7.1, 5.454], [4.622, 1.142, 9.984], [7.357, 3.101, 6.094], [1.715, 0.066, 14.883], [5.1, 9.711, 18.713], [6.945, 6.841, 24.477], [0.021, 3.278, 20.719], [7.095, 7.79, 16.608], [8.092, 1.592, 24.905], [9.856, 5.509, 17.138], [8.419, 3.343, 23.092], [7.036, 4.808, 20.489], [9.68, 8.819, 21.305], [2.842, 5.088, 24.902], [0.445, 3.339, 22.899], [0.406, 8.591, 24.858], [1.287, -0.069, 20.871], [8.535, 5.309, 18.901], [8.094, 8.59, 24.905], [6.715, 8.508, 18.395], [5.693, 3.344, 22.892], [5.795, 6.567, 20.708], [3.214, 3.422, 20.41], [0.649, 6.584, 20.811], [6.945, 3.342, 24.478], [2.848, 8.595, 24.901], [5.652, 8.593, 24.846], [4.284, 8.594, 23.372], [8.262, 3.294, 11.891], [9.536, 8.592, 23.383], [2.847, 1.592, 24.901], [4.794, 7.072, 19.087], [3.164, 3.342, 23.084], [8.818, 5.417, 15.166], [4.441, 4.97, 21.261], [-0.421, 6.817, 19.204], [3.168, 6.842, 23.092], [2.077, 8.509, 17.772], [4.284, 1.594, 23.371], [6.948, -0.16, 24.478], [0.403, 1.593, 24.86], [9.536, 1.593, 23.384], [1.698, 3.34, 24.482], [5.253, -0.108, 20.674], [8.389, 9.589, 18.458], [8.417, 6.845, 23.087], [5.647, 5.092, 24.849], [1.698, 6.842, 24.482], [5.694, 6.84, 22.89], [0.446, 6.844, 22.898], [6.946, 1.259, 20.494], [3.167, -0.156, 23.085], [7.533, 1.854, 17.47], [-0.011, 9.213, 15.657], [1.702, -0.159, 24.483], [4.228, 7.208, 16.086], [8.611, -0.227, 20.379], [9.62, 1.318, 16.596], [9.668, 1.462, 21.28], [4.435, 1.828, 21.319], [0.4, 5.096, 24.85], [5.887, 5.465, 14.391], [8.09, 5.094, 24.901], [4.281, 5.091, 23.374], [3.368, 8.548, 19.197], [5.652, 1.594, 24.845], [1.651, 4.81, 20.458], [9.71, 5.125, 21.302], [7.027, 5.992, 15.869], [4.533, 8.481, 21.268], [8.42, -0.158, 23.092], [0.446, -0.159, 22.902], [5.695, -0.159, 22.892], [6.142, 3.075, 20.737], [9.532, 5.095, 23.377], [7.184, 4.965, 17.491], [1.699, 2.05, 20.639], [4.808, 3.257, 19.301], [6.825, 2.578, 13.99], [8.579, 1.595, 17.036], [1.768, 8.245, 20.551], [3.133, -0.119, 20.117], [0.156, 4.25, 15.445], [9.742, 4.116, 13.117], [0.124, -0.156, 19.348], [-0.035, 8.614, 17.998], [3.244, 7.36, 15.482], [9.374, 3.507, 19.195], [7.387, 6.971, 19.478], [9.825, 5.025, 15.943], [7.966, 5.605, 10.19], [2.264, 7.509, 14.888], [5.802, 2.323, 13.533], [7.824, 2.819, 14.56], [6.906, 9.19, 20.56], [0.866, -0.611, 15.251], [3.185, 4.261, 16.191], [2.756, 3.809, 17.153]]}, "notes_on_the_results": {"known_limit": "Where our DFT code holds a lanthanide's 4f shell in the core, it uses pslibrary's PAW files with an added f projector. That projector was set by agreement with VASP, so a repeat in VASP isn't wholly independent. "}, "run_times": ["melt and quench of 2 cells with the learned potential PET-MAD, 64 runs (167 atoms): 2,157 to 5,094 s each on 4 vCPUs (AMD EPYC, Intel Xeon).", "r²SCAN relaxation in our DFT code, 122 runs (167 atoms): 182 to 1,385 s each on 16 vCPUs (AMD EPYC, Intel Xeon).", "HSE06 single point in our DFT code, 4 runs (167 atoms): 470 to 719 s each on 16 vCPUs (AMD EPYC).", "r²SCAN relaxation in our DFT code (167 atoms): 643 s on 16 vCPUs (AMD EPYC)."]}